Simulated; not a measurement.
{"molecule": "Co(vtms)(CO)(NO)", "what": "How carbonyl(nitrosyl)(vinyltrimethylsilane)cobalt ionises, takes up an electron and breaks into ions, in the gas", "formula": "C6H12CoNO2Si", "ligands": {"vtms": "vinyltrimethylsilane", "CO": "carbonyl", "NO": "nitrosyl"}, "about": "Each species is calculated as one molecule in vacuum, in its lowest form found. Molecules are chosen to fill series, and some have never been made.", "series": ["The ions of Co(CO)(NO)L (L neutral), in the gas", "Ions by the loss of L from Co(CO)(NO)L (L neutral), in the gas", "Ions by the loss of CO from Co(CO)(NO)L (L neutral), in the gas", "Ions by the loss of NO from Co(CO)(NO)L (L neutral), in the gas"], "method": {"program": "PySCF 2.15.1, with density fitting. Our own code converges most of its orbitals, by direct minimisation, moves the atoms, and does some of its sums in a faster order.", "structures": "Relaxed in ωB97X-D3(BJ) and def2-TZVP (def2-SVP on C and H past 12 atoms), with core potentials beyond Kr, and with diffuse s and p functions for an anion. Differences of its forces gave the harmonic vibrations. Hirshfeld's charges and spins rest on spherical, spin-restricted Hartree–Fock atoms in their ground configurations, with fractional fillings.", "search": "A neutral's shapes, conformers and spins were searched with the learned potential OrbMol-v2, and then with DFT. Each ion was relaxed in its likely spins, first in def2-SVP, from the neutral's structure, from forms that the potential proposed and, with up to 8 atoms, from stretched and bent ones. It's the lowest form that any start reached, even if its bonds changed. Other isomers weren't searched for, and may lie lower.", "energies": "Differences of single points on those structures, with all electrons and scalar relativity (X2C), in x2c-TZVPPall with diffuse s, p and d functions (on H, x2c-TZVPall with a diffuse s). Each electronic state is the lowest found in ωB97X-D3(BJ), and the other methods start from it. Open shells are unrestricted, and so is a singlet where that was found to lower it. The main method is ωB97M-V, whose VV10 term is added after convergence, and B2GP-PLYP is a double hybrid. Each species has the spin that is lowest in ωB97M-V, unless all three other functionals put another lower. PBE0, and r²SCAN more so, tend to spread a hole or an extra electron too widely, which makes such ions too stable. An anion counts only if it holds its electron, in ωB97M-V and at its own structure, since the energy of one that doesn't depends on the basis.", "shared_terms": "Every method's value includes the same spin–orbit shift, from two-component X2C with Boettger's screening, in a split-valence basis, with 30% exact and 70% non-collinear Slater exchange, whose spin part is scaled where a transition metal's spin would otherwise change. In tests that scaling itself lowered a state by up to 0.14 eV (2% of an ionisation energy), and which states had it isn't recorded. The shift can also miss much of a degenerate level's lowering, which matters most in small radicals of heavy metals. Adiabatic values and thresholds are for 0 K, with the same unscaled zero-point energies. Vertical ones have none. An affinity is positive where the anion lies below the neutral.", "neutrals_whose_search_was_refined_in_PBE0-D3(BJ)_in_dft": ["Co(vtms)(CO)(NO)", "SiMe3(vinyl)", "CO", "NO"]}, "checks_against_measurements": ["On 24 measured vertical ionisation energies of transition metals' compounds (d⁰ and d¹⁰ halides and oxides, metallocenes and two carbonyls), ωB97M-V is off by a mean of 0.22 eV (2.3%), which passes the limit of 5% that was set beforehand, as do its trends. It had no case like this one, so this counts as unchecked.", "On 23 measured adiabatic ionisation energies of transition metals' compounds (small oxides, carbonyls, Cp compounds and three monofluorides), ωB97M-V is off by a mean of 0.22 eV (2.9%), which passes the limit of 5% that was set beforehand, as do its trends. It had no case like this one, so this counts as unchecked.", "On 36 measured adiabatic electron affinities of transition metals' compounds (mostly oxides and carbonyls, with only two halides), ωB97M-V is off by a mean of 0.20 eV (9.8%), which passes the limit of 12% that was set beforehand, as do its trends. It had no case like this one, so this counts as unchecked.", "On 14 measured vertical detachment energies (two thirds of them of metal halides' closed-shell anions), ωB97M-V is off by a mean of 0.13 eV (2.7%), but that is too few to judge. It gave no value for 1 more. Its mean signed error is -2.0%, and its largest is 0.22 eV. Its differences between related molecules are 17% off, and 5 of the 5 that are clearly not zero have the right sign. The other methods' mean errors are PBE0-D3(BJ) 11.1% on 14, r²SCAN-D4 15.0% on 14, B2GP-PLYP-D3(BJ) 5.4% on 14, CCSD(T) 1.2% on 14.", "On 16 measured thresholds of dissociative ionisation (of halomethanes, three hydrides and three carbonyls), ωB97M-V is off by a mean of 0.25 eV (2.1%), which passes the limit of 3% that was set beforehand, as do its trends. It had no case like this one, so this counts as unchecked.", "Vertical affinities and the other thresholds have no check of their own."], "check_of_the_search": "120 of these molecules, of up to 25 atoms, were drawn at random and calculated again from other starts, with twice the search. Of 63 main-group ones, 59 kept their ionisation energies and adiabatic affinity within 0.05 eV (about 0.5% of an ionisation energy), and in 1 a value changed by over 0.2 eV or only one search found the ion. Of 57 with a transition metal, 54 kept their ionisation energies and adiabatic affinity within 0.05 eV (about 0.5% of an ionisation energy), and in none a value changed by over 0.2 eV or only one search found the ion.", "check_in_a_second_code": "Psi4 1.11 repeated ωB97M-V's single points for 56 small molecules drawn at random, from its own first guess and with no search for the electronic state. Of 99 adiabatic ionisation energies and affinities, 88 agree within 0.02 eV (about 0.2% of an ionisation energy, or 1% of an affinity), and 9 differ by over 0.1 eV. In 8 of those Psi4's total energies are the higher, as they would be if it stopped in a higher state. The median difference is 0.3 meV. ", "doubts": ["Some of these results are doubtful; see the notes after them."], "ionisation": {"vertical_ionisation_energy": {"eV": {"ωB97M-V": 7.21, "PBE0-D3(BJ)": 7.25, "r²SCAN-D4": 7.42, "B2GP-PLYP-D3(BJ)": 7.78}, "agreement": "They agree on its sign, and span 0.57 eV (8% of ωB97M-V's).", "of_which_eV": {"spin–orbit": 0.0}}, "adiabatic_ionisation_energy": {"the_ion_is": "rearranged", "eV": {"ωB97M-V": 6.76, "PBE0-D3(BJ)": 6.91, "r²SCAN-D4": 7.24, "B2GP-PLYP-D3(BJ)": 7.4}, "agreement": "They agree on its sign, and span 0.64 eV (9% of ωB97M-V's).", "of_which_eV": {"zero-point": -0.02, "spin–orbit": 0.0}}, "the_ion's_relaxation_from_the_neutral's_structure_in_ωB97M-V_eV": -0.43, "the_orbital_that_is_emptied_in_ωB97M-V": {"percent_on": {"Co 3d": 89, "Co 4s": 7}, "rms_radius_Å": 0.9, "note": "One of the two states is a broken-symmetry singlet, which can make this orbital too local.", "without_that_electron_it_is_a": "doublet"}, "notes": ["Co(vtms)(CO)(NO)⁺ has 1 new Co–C contact at a bonding distance (2.32 Å).", "A spectrum is unlikely to show the adiabatic value, since that form is so unlike the neutral, and a barrier may lie between them."]}, "attachment": {"vertical_electron_affinity": {"eV": {"ωB97M-V": 0.63, "PBE0-D3(BJ)": 0.76, "r²SCAN-D4": 1.01, "B2GP-PLYP-D3(BJ)": -0.3}, "agreement": "They disagree on its sign, and span 1.31 eV (208% of ωB97M-V's).", "of_which_eV": {"spin–orbit": 0.0}}, "adiabatic_electron_affinity": {"eV": {"ωB97M-V": 1.01, "PBE0-D3(BJ)": 1.09, "r²SCAN-D4": 1.24, "B2GP-PLYP-D3(BJ)": 0.38}, "agreement": "They agree on its sign, and span 0.86 eV (85% of ωB97M-V's).", "of_which_eV": {"zero-point": 0.07, "spin–orbit": 0.0}}, "anion's_vertical_detachment_energy": {"eV": {"ωB97M-V": 1.72, "PBE0-D3(BJ)": 1.74, "r²SCAN-D4": 1.96, "B2GP-PLYP-D3(BJ)": 1.18}, "agreement": "They agree on its sign, and span 0.78 eV (45% of ωB97M-V's).", "of_which_eV": {"spin–orbit": 0.0}}, "the_ion's_relaxation_from_the_neutral's_structure_in_ωB97M-V_eV": -0.31, "the_extra_electron's_orbital_in_the_relaxed_anion_in_ωB97M-V": {"percent_on": {"Co 3d": 86, "Co 4s": 6}, "rms_radius_Å": 1.1, "note": "One of the two states is a broken-symmetry singlet, which can make this orbital too local.", "without_that_electron_it_is_a": "singlet"}}, "breaking": {"a_threshold_is": "The least energy that an electron has to bring, for two parts at rest in their lowest forms. An ion can appear later than that, since no barrier or rate of breaking is calculated, and attachment happens only at the molecule's resonances, which aren't calculated either. A negative threshold means that the step gives out energy. To break a bond into neutrals or an ion pair, an electron usually has to excite the molecule first, which can take several eV more than the energy given. Only the breaks that are listed were calculated, and another, such as one within a ligand or the loss of H2 or HX, may need less.", "breaks": [{"parts": [{"species": "Co(CO)(NO)", "name": "carbonyl(nitrosyl)cobalt", "spins": {"Co(CO)(NO)": "singlet", "Co(CO)(NO)⁺": "doublet", "Co(CO)(NO)⁻": "doublet"}, "in_ωB97M-V_eV": {"adiabatic ionisation energy": 7.19, "adiabatic electron affinity": 1.51}}, {"species": "SiMe3(vinyl)", "name": "vinyltrimethylsilane", "spins": {"SiMe3(vinyl)": "singlet", "SiMe3(vinyl)⁺": "doublet"}, "in_ωB97M-V_eV": {"adiabatic ionisation energy": 9.09}, "notes": ["No form of SiMe3(vinyl)⁻ was found that holds its electron and lies less than 1 eV above SiMe3(vinyl), in ωB97X-D3(BJ) and without zero-point energy."]}], "thresholds": [{"bond dissociation energy at 0 K": "Co(vtms)(CO)(NO) → Co(CO)(NO) + SiMe3(vinyl)", "eV": {"ωB97M-V": 1.45, "PBE0-D3(BJ)": 1.59, "r²SCAN-D4": 1.96, "B2GP-PLYP-D3(BJ)": 1.5}, "agreement": "They agree on its sign, and span 0.51 eV (35% of ωB97M-V's).", "of_which_eV": {"zero-point": -0.07, "spin–orbit": 0.0}}, {"dissociative ionisation": "e⁻ + Co(vtms)(CO)(NO) → Co(CO)(NO)⁺ + SiMe3(vinyl) + 2 e⁻", "eV": {"ωB97M-V": 8.65, "PBE0-D3(BJ)": 9.03, "r²SCAN-D4": 9.78, "B2GP-PLYP-D3(BJ)": 8.69}, "agreement": "They agree on its sign, and span 1.13 eV (13% of ωB97M-V's).", "of_which_eV": {"zero-point": -0.08, "spin–orbit": 0.0}, "dissociation_energy_of_Co(vtms)(CO)(NO)⁺_into_these_in_ωB97M-V_eV": 1.89}, {"dissociative ionisation": "e⁻ + Co(vtms)(CO)(NO) → Co(CO)(NO) + SiMe3(vinyl)⁺ + 2 e⁻", "eV": {"ωB97M-V": 10.54, "PBE0-D3(BJ)": 10.49, "r²SCAN-D4": 10.74, "B2GP-PLYP-D3(BJ)": 10.65}, "agreement": "They agree on its sign, and span 0.25 eV (2% of ωB97M-V's).", "of_which_eV": {"zero-point": -0.15, "spin–orbit": 0.0}, "dissociation_energy_of_Co(vtms)(CO)(NO)⁺_into_these_in_ωB97M-V_eV": 3.79}, {"dissociative attachment": "e⁻ + Co(vtms)(CO)(NO) → Co(CO)(NO)⁻ + SiMe3(vinyl)", "eV": {"ωB97M-V": -0.05, "PBE0-D3(BJ)": 0.06, "r²SCAN-D4": 0.43, "B2GP-PLYP-D3(BJ)": 0.17}, "agreement": "They leave its sign open, as one is within 0.05 eV of zero, and span 0.48 eV.", "of_which_eV": {"zero-point": -0.09, "spin–orbit": -0.01}, "dissociation_energy_of_Co(vtms)(CO)(NO)⁻_into_these_in_ωB97M-V_eV": 0.95}, {"ion pair": "e⁻ + Co(vtms)(CO)(NO) → Co(CO)(NO)⁻ + SiMe3(vinyl)⁺ + e⁻", "eV": {"ωB97M-V": 9.03, "PBE0-D3(BJ)": 8.96, "r²SCAN-D4": 9.2, "B2GP-PLYP-D3(BJ)": 9.32}, "agreement": "They agree on its sign, and span 0.36 eV (4% of ωB97M-V's).", "of_which_eV": {"zero-point": -0.17, "spin–orbit": -0.01}}]}, {"parts": [{"species": "Co(vtms)(NO)", "name": "nitrosyl(vinyltrimethylsilane)cobalt", "spins": {"Co(vtms)(NO)": "singlet", "Co(vtms)(NO)⁺": "doublet", "Co(vtms)(NO)⁻": "doublet"}, "in_ωB97M-V_eV": {"adiabatic ionisation energy": 6.45, "adiabatic electron affinity": 0.83}}, {"species": "CO", "name": "carbon monoxide", "spins": {"CO": "singlet", "CO⁺": "doublet"}, "in_ωB97M-V_eV": {"adiabatic ionisation energy": 14.21}, "notes": ["No form of CO⁻ was found that holds its electron and lies less than 1 eV above CO, in ωB97X-D3(BJ) and without zero-point energy."]}], "thresholds": [{"bond dissociation energy at 0 K": "Co(vtms)(CO)(NO) → Co(vtms)(NO) + CO", "eV": {"ωB97M-V": 1.12, "PBE0-D3(BJ)": 1.42, "r²SCAN-D4": 2.01, "B2GP-PLYP-D3(BJ)": 1.71}, "agreement": "They agree on its sign, and span 0.89 eV (79% of ωB97M-V's).", "of_which_eV": {"zero-point": -0.12, "spin–orbit": -0.01}}, {"dissociative ionisation": "e⁻ + Co(vtms)(CO)(NO) → Co(vtms)(NO)⁺ + CO + 2 e⁻", "eV": {"ωB97M-V": 7.57, "PBE0-D3(BJ)": 7.89, "r²SCAN-D4": 8.46, "B2GP-PLYP-D3(BJ)": 8.37}, "agreement": "They agree on its sign, and span 0.89 eV (12% of ωB97M-V's).", "of_which_eV": {"zero-point": -0.11, "spin–orbit": 0.0}, "dissociation_energy_of_Co(vtms)(CO)(NO)⁺_into_these_in_ωB97M-V_eV": 0.81}, {"dissociative ionisation": "e⁻ + Co(vtms)(CO)(NO) → Co(vtms)(NO) + CO⁺ + 2 e⁻", "eV": {"ωB97M-V": 15.33, "PBE0-D3(BJ)": 15.4, "r²SCAN-D4": 15.84, "B2GP-PLYP-D3(BJ)": 15.74}, "agreement": "They agree on its sign, and span 0.51 eV (3% of ωB97M-V's).", "of_which_eV": {"zero-point": -0.12, "spin–orbit": -0.01}, "dissociation_energy_of_Co(vtms)(CO)(NO)⁺_into_these_in_ωB97M-V_eV": 8.58}, {"dissociative attachment": "e⁻ + Co(vtms)(CO)(NO) → Co(vtms)(NO)⁻ + CO", "eV": {"ωB97M-V": 0.29, "PBE0-D3(BJ)": 0.64, "r²SCAN-D4": 1.14, "B2GP-PLYP-D3(BJ)": 0.53}, "agreement": "They agree on its sign, and span 0.85 eV (293% of ωB97M-V's).", "of_which_eV": {"zero-point": -0.2, "spin–orbit": 0.0}, "dissociation_energy_of_Co(vtms)(CO)(NO)⁻_into_these_in_ωB97M-V_eV": 1.3}, {"ion pair": "e⁻ + Co(vtms)(CO)(NO) → Co(vtms)(NO)⁻ + CO⁺ + e⁻", "eV": {"ωB97M-V": 14.5, "PBE0-D3(BJ)": 14.61, "r²SCAN-D4": 14.97, "B2GP-PLYP-D3(BJ)": 14.56}, "agreement": "They agree on its sign, and span 0.47 eV (3% of ωB97M-V's).", "of_which_eV": {"zero-point": -0.19, "spin–orbit": 0.0}}]}, {"parts": [{"species": "Co(vtms)(CO)", "name": "carbonyl(vinyltrimethylsilane)cobalt", "spins": {"Co(vtms)(CO)": "doublet", "Co(vtms)(CO)⁺": "triplet", "Co(vtms)(CO)⁻": "triplet"}, "in_ωB97M-V_eV": {"adiabatic ionisation energy": 5.85, "adiabatic electron affinity": 0.7}}, {"species": "NO", "name": "nitric oxide", "spins": {"NO": "doublet", "NO⁺": "singlet", "NO⁻": "triplet"}, "in_ωB97M-V_eV": {"adiabatic ionisation energy": 9.35, "adiabatic electron affinity": 0.11}}], "thresholds": [{"bond dissociation energy at 0 K": "Co(vtms)(CO)(NO) → Co(vtms)(CO) + NO", "eV": {"ωB97M-V": 1.72, "PBE0-D3(BJ)": 1.96, "r²SCAN-D4": 2.47, "B2GP-PLYP-D3(BJ)": 2.02}, "agreement": "They agree on its sign, and span 0.75 eV (44% of ωB97M-V's).", "of_which_eV": {"zero-point": -0.1, "spin–orbit": -0.01}}, {"dissociative ionisation": "e⁻ + Co(vtms)(CO)(NO) → Co(vtms)(CO)⁺ + NO + 2 e⁻", "eV": {"ωB97M-V": 7.57, "PBE0-D3(BJ)": 8.01, "r²SCAN-D4": 9.0, "B2GP-PLYP-D3(BJ)": 7.58}, "agreement": "They agree on its sign, and span 1.43 eV (19% of ωB97M-V's).", "of_which_eV": {"zero-point": -0.1, "spin–orbit": 0.0}, "dissociation_energy_of_Co(vtms)(CO)(NO)⁺_into_these_in_ωB97M-V_eV": 0.82}, {"dissociative ionisation": "e⁻ + Co(vtms)(CO)(NO) → Co(vtms)(CO) + NO⁺ + 2 e⁻", "eV": {"ωB97M-V": 11.07, "PBE0-D3(BJ)": 11.53, "r²SCAN-D4": 12.06, "B2GP-PLYP-D3(BJ)": 11.35}, "agreement": "They agree on its sign, and span 0.99 eV (9% of ωB97M-V's).", "of_which_eV": {"zero-point": -0.06, "spin–orbit": 0.0}, "dissociation_energy_of_Co(vtms)(CO)(NO)⁺_into_these_in_ωB97M-V_eV": 4.31}, {"dissociative attachment": "e⁻ + Co(vtms)(CO)(NO) → Co(vtms)(CO)⁻ + NO", "eV": {"ωB97M-V": 1.02, "PBE0-D3(BJ)": 1.14, "r²SCAN-D4": 1.55, "B2GP-PLYP-D3(BJ)": 0.8}, "agreement": "They agree on its sign, and span 0.75 eV (74% of ωB97M-V's).", "of_which_eV": {"zero-point": -0.17, "spin–orbit": -0.01}, "dissociation_energy_of_Co(vtms)(CO)(NO)⁻_into_these_in_ωB97M-V_eV": 2.03}, {"dissociative attachment": "e⁻ + Co(vtms)(CO)(NO) → Co(vtms)(CO) + NO⁻", "eV": {"ωB97M-V": 1.61, "PBE0-D3(BJ)": 1.76, "r²SCAN-D4": 2.18, "B2GP-PLYP-D3(BJ)": 1.96}, "agreement": "They agree on its sign, and span 0.57 eV (35% of ωB97M-V's).", "of_which_eV": {"zero-point": -0.13, "spin–orbit": 0.0}, "dissociation_energy_of_Co(vtms)(CO)(NO)⁻_into_these_in_ωB97M-V_eV": 2.62}, {"ion pair": "e⁻ + Co(vtms)(CO)(NO) → Co(vtms)(CO)⁺ + NO⁻ + e⁻", "eV": {"ωB97M-V": 7.46, "PBE0-D3(BJ)": 7.81, "r²SCAN-D4": 8.7, "B2GP-PLYP-D3(BJ)": 7.52}, "agreement": "They agree on its sign, and span 1.24 eV (17% of ωB97M-V's).", "of_which_eV": {"zero-point": -0.14, "spin–orbit": 0.0}}]}], "notes": ["In ωB97M-V the lowest dissociative ionisation here is e⁻ + Co(vtms)(CO)(NO) → Co(vtms)(NO)⁺ + CO + 2 e⁻, at 7.57 eV. Another is lower in B2GP-PLYP-D3(BJ).", "In ωB97M-V the lowest dissociative attachment here is e⁻ + Co(vtms)(CO)(NO) → Co(CO)(NO)⁻ + SiMe3(vinyl), at -0.05 eV. It's the lowest in the other methods too."]}, "structures": [{"species": "Co(vtms)(CO)(NO)", "spin": "singlet", "⟨S²⟩_in_ωB97M-V": 1.04, "in_ωB97X-D3(BJ)": {"parts": [{"part": "Co", "count": 1, "Hirshfeld_charge_e": 0.09, "Hirshfeld_spin": -1.22}, {"part": "vtms", "count": 1, "distances_Å": {"Co–C": [2.036, 2.084]}, "Hirshfeld_charge_e": 0.02, "Hirshfeld_spin": 0.02}, {"part": "CO", "count": 1, "distances_Å": {"Co–C": 1.822}, "Hirshfeld_charge_e": 0.02, "Hirshfeld_spin": 0.06}, {"part": "NO", "count": 1, "distances_Å": {"Co–N": 1.687}, "Hirshfeld_charge_e": -0.14, "Hirshfeld_spin": 1.13}], "angles_degrees": {"C–Co–N": [115], "C–Co–vtms": [114], "N–Co–vtms": [131]}, "zero_point_energy_eV": 4.665, "atoms_Å": "Co 0.000 0.000 0.000; C 0.553 -1.690 -1.086; C 1.184 -1.648 0.157; Si 0.566 -2.590 1.655; C -1.307 -2.530 1.688; C 1.282 -1.836 3.206; C 1.124 -4.374 1.511; H -0.348 -2.294 -1.240; H 1.070 -1.393 -2.006; H 2.215 -1.268 0.185; H -1.746 -2.942 0.766; H -1.674 -1.498 1.809; H -1.693 -3.126 2.532; H 0.993 -2.427 4.091; H 2.384 -1.820 3.162; H 0.935 -0.804 3.359; H 0.779 -4.968 2.373; H 0.724 -4.839 0.595; H 2.222 -4.443 1.470; C -1.107 0.637 -1.300; O -1.804 1.079 -2.085; N 0.177 1.004 1.344; O 0.261 1.737 2.250"}}, {"species": "Co(vtms)(CO)(NO)⁺", "spin": "doublet", "⟨S²⟩_in_ωB97M-V": 1.53, "starts_relaxed": {"by the learned potential": 28, "by DFT": 3}, "in_ωB97X-D3(BJ)": {"parts": [{"part": "Co", "count": 1, "Hirshfeld_charge_e": 0.23, "Hirshfeld_spin": 1.78}, {"part": "vtms", "count": 1, "distances_Å": {"Co–C": [2.18, 2.312]}, "Hirshfeld_charge_e": 0.48, "Hirshfeld_spin": 0.09}, {"part": "CO", "count": 1, "distances_Å": {"Co–C": 1.931}, "Hirshfeld_charge_e": 0.17, "Hirshfeld_spin": 0.0}, {"part": "NO", "count": 1, "distances_Å": {"Co–N": 1.784}, "Hirshfeld_charge_e": 0.11, "Hirshfeld_spin": -0.87}], "angles_degrees": {"C–Co–N": [109], "C–Co–vtms": [107], "N–Co–vtms": [109]}, "zero_point_energy_eV": 4.644, "atoms_Å": "Co 0.000 0.000 0.000; C 2.311 -0.007 0.023; C 1.793 0.061 -1.239; Si 1.009 -1.431 -2.111; C 2.212 -2.836 -2.207; C -0.434 -2.051 -0.994; C 0.326 -0.885 -3.745; H 2.798 0.850 0.504; H 2.392 -0.963 0.559; H 1.888 1.013 -1.776; H 2.600 -3.110 -1.214; H 1.737 -3.727 -2.646; H 3.070 -2.562 -2.841; H -0.108 -2.624 -0.112; H -0.917 -2.781 -1.665; H -1.313 -1.416 -0.724; H -0.163 -1.725 -4.262; H -0.413 -0.075 -3.648; H 1.138 -0.523 -4.397; C -0.911 1.361 -1.023; O -1.400 2.195 -1.599; N -0.093 0.428 1.729; O -0.177 1.186 2.575"}}, {"species": "Co(vtms)(CO)(NO)⁻", "spin": "doublet", "⟨S²⟩_in_ωB97M-V": 1.61, "starts_relaxed": {"by the learned potential": 28, "by DFT": 3}, "in_ωB97X-D3(BJ)": {"parts": [{"part": "Co", "count": 1, "Hirshfeld_charge_e": -0.01, "Hirshfeld_spin": -0.99}, {"part": "vtms", "count": 1, "distances_Å": {"Co–C": [2.039, 2.041]}, "Hirshfeld_charge_e": -0.38, "Hirshfeld_spin": 0.37}, {"part": "CO", "count": 1, "distances_Å": {"Co–C": 1.751}, "Hirshfeld_charge_e": -0.23, "Hirshfeld_spin": 0.23}, {"part": "NO", "count": 1, "distances_Å": {"Co–N": 1.743}, "Hirshfeld_charge_e": -0.38, "Hirshfeld_spin": 1.4}], "angles_degrees": {"C–Co–N": [122], "C–Co–vtms": [108], "N–Co–vtms": [129]}, "zero_point_energy_eV": 4.598, "atoms_Å": "Co 0.000 0.000 0.000; C 0.065 -1.554 -1.318; C 0.743 -1.898 -0.115; Si -0.017 -2.814 1.282; C -1.820 -3.238 0.945; C 0.106 -1.891 2.917; C 0.879 -4.465 1.560; H -0.922 -1.978 -1.539; H 0.644 -1.289 -2.214; H 1.838 -1.801 -0.115; H -1.914 -3.848 0.032; H -2.433 -2.334 0.817; H -2.235 -3.820 1.786; H -0.238 -2.514 3.761; H 1.150 -1.591 3.108; H -0.494 -0.969 2.879; H 0.450 -5.027 2.408; H 0.816 -5.100 0.660; H 1.948 -4.294 1.774; C -1.738 0.212 -0.024; O -2.901 0.302 -0.028; N 1.073 1.208 0.654; O 1.574 2.124 1.251"}}], "notes_on_the_results": {"doubts": ["ωB97M-V lies 0.32 eV outside the other functionals' range for e⁻ + Co(vtms)(CO)(NO) → Co(vtms)(NO)⁺ + CO + 2 e⁻ (and over 0.3 eV for 1 more threshold), so the main value is unsure. In smaller compounds of transition metals where it did so, CCSD(T) usually lay towards the others.", "The double hybrid lies 0.92 eV outside the other functionals' range for the vertical electron affinity (and over 0.6 eV for the adiabatic electron affinity). Either side may be wrong, as where one determinant describes a species badly.", "In ωB97M-V, Co(vtms)(CO)(NO) is a mixture of spins (⟨S²⟩ is 1.04, against 0.00 for a pure singlet), and no energy is corrected for that.", "In ωB97M-V, Co(vtms)(CO)(NO)⁺ is a mixture of spins (⟨S²⟩ is 1.53, against 0.75 for a pure doublet), and no energy is corrected for that.", "In ωB97M-V, Co(vtms)(CO)(NO)⁻ is a mixture of spins (⟨S²⟩ is 1.61, against 0.75 for a pure doublet), and no energy is corrected for that.", "In ωB97M-V, Co(CO)(NO) is a mixture of spins (⟨S²⟩ is 1.46, against 0.00 for a pure singlet), and no energy is corrected for that.", "In ωB97M-V, Co(CO)(NO)⁺ is a mixture of spins (⟨S²⟩ is 1.59, against 0.75 for a pure doublet), and no energy is corrected for that.", "In ωB97M-V, Co(CO)(NO)⁻ is a mixture of spins (⟨S²⟩ is 2.07, against 0.75 for a pure doublet), and no energy is corrected for that.", "In ωB97M-V, Co(vtms)(NO) is a mixture of spins (⟨S²⟩ is 1.75, against 0.00 for a pure singlet), and no energy is corrected for that.", "The methods disagree on the spin of Co(vtms)(NO)⁺: the quartet is lower in B2GP-PLYP-D3(BJ), by up to 0.46 eV. The relaxed Co(vtms)(NO)⁺ is taken as the doublet in every method.", "In ωB97M-V, Co(vtms)(NO)⁺ is a mixture of spins (⟨S²⟩ is 1.64, against 0.75 for a pure doublet), and no energy is corrected for that.", "In ωB97M-V, Co(vtms)(NO)⁻ is a mixture of spins (⟨S²⟩ is 1.91, against 0.75 for a pure doublet), and no energy is corrected for that.", "In the reference determinant of B2GP-PLYP-D3(BJ), Co(vtms)(CO) is a mixture of spins (⟨S²⟩ is 1.63, against 0.75 for a pure doublet), which makes B2GP-PLYP-D3(BJ) less sure.", "In B2GP-PLYP-D3(BJ), Co(vtms)(CO) slid away from the electronic state that it started in.", "The methods disagree on the spin of Co(vtms)(CO)⁻: the singlet is lower in ωB97M-V, by up to 0.06 eV. The relaxed Co(vtms)(CO)⁻ is taken as the triplet in every method.", "In the reference determinant of B2GP-PLYP-D3(BJ), Co(vtms)(CO)⁻ is a mixture of spins (⟨S²⟩ is 2.31, against 2.00 for a pure triplet), which makes B2GP-PLYP-D3(BJ) less sure.", "In ωB97M-V, Co(vtms)(CO)(NO)⁺ at the neutral's structure is a mixture of spins (⟨S²⟩ is 1.34, against 0.75 for a pure doublet), and no energy is corrected for that.", "In ωB97M-V, Co(vtms)(CO)(NO)⁻ at the neutral's structure is a mixture of spins (⟨S²⟩ is 1.14, against 0.75 for a pure doublet), and no energy is corrected for that.", "In ωB97M-V, Co(vtms)(CO)(NO) at the anion's structure is a mixture of spins (⟨S²⟩ is 1.50, against 0.00 for a pure singlet), and no energy is corrected for that."]}, "run_times": ["ωB97X-D3(BJ) relaxations of a neutral species, with its vibrations, and its single points in four functionals and with spin–orbit coupling, and its ions at that structure, its Hartree–Fock orbitals and its dipole in small fields, in PySCF (23 atoms): 3,984 s on 16 vCPUs (Intel Xeon).", "search over the ions' shapes, conformers and spins, with the learned potential OrbMol-v2, 5 runs (5 to 23 atoms): 32 to 163 s each on 4 vCPUs (AMD EPYC).", "ωB97X-D3(BJ) relaxations of a cation, with its vibrations, and its single points in four functionals and with spin–orbit coupling, in PySCF (23 atoms): 3,485 s on 16 vCPUs (AMD EPYC).", "ωB97X-D3(BJ) relaxations of an anion, with its vibrations, and its single points in four functionals and with spin–orbit coupling, in PySCF (23 atoms): 4,815 s on 16 vCPUs (AMD EPYC).", "search over shapes, conformers and spins, with the learned potential OrbMol-v2, 3 runs (5 to 21 atoms): 18 to 115 s each on 4 vCPUs (AMD EPYC).", "ωB97X-D3(BJ) relaxations of a neutral species, with its vibrations, and its single points in four functionals and with spin–orbit coupling, and its ions at that structure, its Hartree–Fock orbitals and its dipole in small fields, in PySCF, 3 runs (2 to 5 atoms): 21 to 884 s each on 4 vCPUs (AMD EPYC).", "ωB97X-D3(BJ) relaxations of a cation, with its vibrations, and its single points in four functionals and with spin–orbit coupling, in PySCF, 3 runs (2 to 5 atoms): 20 to 1,340 s each on 4 vCPUs (AMD EPYC).", "ωB97X-D3(BJ) relaxations of an anion, with its vibrations, and its single points in four functionals and with spin–orbit coupling, in PySCF, 2 runs (2 to 5 atoms): 55 to 1,011 s each on 4 vCPUs (AMD EPYC).", "ωB97X-D3(BJ) relaxations of a neutral species, with its vibrations, and its single points in four functionals and with spin–orbit coupling, and its ions at that structure, its Hartree–Fock orbitals and its dipole in small fields, in PySCF, 3 runs (18 to 21 atoms): 507 to 5,420 s each on 8 vCPUs (AMD EPYC).", "ωB97X-D3(BJ) relaxations of a cation, with its vibrations, and its single points in four functionals and with spin–orbit coupling, in PySCF, 3 runs (18 to 21 atoms): 427 to 3,689 s each on 8 vCPUs (AMD EPYC, Intel Xeon).", "ωB97X-D3(BJ) relaxations of an anion, in PySCF (18 atoms): 244 s on 8 vCPUs (AMD EPYC).", "ωB97X-D3(BJ) relaxations of an anion, with its vibrations, and its single points in four functionals and with spin–orbit coupling, in PySCF, 2 runs (21 atoms): 7,025 to 7,940 s each on 8 vCPUs (AMD EPYC).", "ωB97X-D3(BJ) relaxations of an anion, in PySCF (2 atoms): 14 s on 4 vCPUs (AMD EPYC).", "a repeat of two charges' ωB97M-V single points, for the orbital between them, in PySCF, 3 runs (23 atoms): 404 to 544 s each on 16 vCPUs (AMD EPYC, Intel Xeon)."]}